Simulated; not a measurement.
{"formula": "Al2VO(BO3)2", "space_group": "R32", "property": "Bader charges", "method": {"name": "r²SCAN+U (U = 1 eV on V), with Bader's analysis of the density", "program": "our DFT code", "known_error": "In our tests on over 100 crystals, our DFT code's and VASP's mean charges of an element differed by 0.01 e in the median, and by about 0.3 e at most, in perchlorates, where our DFT code's match a calculation with all the electrons."}, "notes": ["A Bader charge is not an oxidation state: in a salt it's usually smaller, and in an alloy it also counts how the atoms share the space.", "Our own script averages the atoms' charges, and gives any maximum of the density on a bond between two like atoms of a non-metal or metalloid to those atoms.", "The remaining notes are on the crystal's structure and ground state.", "In our tests on oxides, the gap in r²SCAN with a U missed measured ones by 0.5 eV on average, and was about as often too wide as too narrow.", "r²SCAN+U can choose the wrong magnetic order, or give one to a crystal that really has none."], "structure": {"cell": {"a": 4.676, "c": 22.91}, "sites": [["Al", "6c", 0, 0, 0.4269], ["V", "3a", 0, 0, 0], ["B", "6c", 0, 0, 0.2704], ["O", "3b", 0, 0, 0.5], ["O", "18f", 0.0063, 0.7102, 0.2713]], "relaxed_in": "r²SCAN+U (U = 1 eV on V)", "starting_structure": "a calculated one from the Open Quantum Materials Database"}, "values": {"mean_charges_e": {"Al": 2.58, "V": 1.59, "B": 2.43, "O": -1.66}, "mean_basin_volumes_Å3": {"Al": 3.6, "V": 11.0, "B": 1.6, "O": 16.7}}, "ground_state": {"method": "r²SCAN+U", "program": "our DFT code", "energy_above_hull_meV_per_atom": 89, "magnetic_order": "antiferromagnetic"}, "notes_on_the_results": {"notes": ["The basins leave out 5% of the cell, where the density is under 0.001 electrons per bohr³."]}, "run_times": {"this_property": ["Our DFT code, r²SCAN+U single point with Bader charges (24 atoms, 128 k-points, spin-polarised): 36 s on 16 vCPUs (AMD EPYC)."]}}